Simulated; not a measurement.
{"formula": "AgCr5S8", "space_group": "P2_1/m", "property": "surface energy and band edges", "of": {"face": "(1 0 0)", "termination": "half a plane of S, with Ag (out of AgS2) at 0.59 Å, 2 Cr at 1.22 Å, 2 S (out of AgS2) at 2.31 Å, half a plane of S at 2.90 Å, 2 S at 3.66 Å, 2 Cr at 3.96 Å, 2 Cr at 4.42 Å, 2 Cr at 4.89 Å, 2 S at 5.19 Å, 4 S at 5.93 Å and AgS2 at 6.53 Å beneath it as cut"}, "method": {"name": "r²SCAN on a slab, with HSE06 for the band edges that are marked so", "program": "dft"}, "notes": ["The cut isn't flat, but goes round some atoms.", "The cut breaks 9.2 Cr–S (2.37 to 2.49 Å) and 2.3 Ag–S (2.41 Å) bonds per nm², for the two new faces together.", "The slab is bare and stoichiometric. A learned potential (PET-OMat) chose its cut and starting positions, from which r²SCAN relaxed it, with its middle held.", "The remaining notes are on the crystal's structure and ground state.", "r²SCAN can choose the wrong magnetic order, or give one to a crystal that really has none."], "caution": "Some of these results are doubtful; see the notes after them.", "values": {"surface_energy_J_per_m2": null, "ionisation_energy_eV": null, "electron_affinity_eV": null}, "structure": {"cell": {"a": 5.951, "b": 6.94, "c": 12.467, "beta": 97.01}, "sites": [["Ag", "2e", 0.3515, 0.25, 0.5308], ["Cr", "2a", 0, 0, 0], ["Cr", "2e", 0.4584, 0.25, 0.7799], ["Cr", "2e", 0.5441, 0.25, 0.2221], ["Cr", "4f", 0.0788, 0.502, 0.2346], ["S", "2e", 0.1291, 0.25, 0.8859], ["S", "2e", 0.2587, 0.25, 0.3374], ["S", "2e", 0.7428, 0.25, 0.6597], ["S", "2e", 0.8708, 0.25, 0.115], ["S", "4f", 0.2512, -0.0006, 0.6764], ["S", "4f", 0.3582, 0.0008, 0.1116]], "relaxed_in": "r²SCAN", "starting_structure": "a calculated one from the Materials Project", "slab": {"atoms": 112, "thickness_A": 23.6, "surface_cell": {"a": 6.94, "b": 12.47, "gamma": 90.0}}}, "ground_state": {"method": "r²SCAN", "program": "dft", "energy_above_hull_meV_per_atom": 22, "magnetic_order": "antiferromagnetic", "kind_of_order_is_decided_in_this_method": false}, "notes_on_the_results": {"notes": ["The slab, or the cell that it's set against, may not have kept the crystal's state of spins and orbitals, since the slab has under a quarter of that cell's gap. So its figures are unreliable, and none is given as a value.", "The remaining notes are on the crystal's structure and ground state.", "The magnetic order is undecided, since the lowest states are too close to rank with confidence.", "Against the structure on which the magnetic orders were first compared, the lowest one's relaxation strains the crystal by up to 1.2% and shifts atoms by up to 0.10 Å.", "Without a U, the gap in r²SCAN of a compound with moments on an open d shell can be several times too narrow."], "on_the_method": {"known_error": "None applies, since it gives no value."}}, "run_times": {"this_property": ["The learned potential PET-OMat, first guess at the structure, which DFT may not use (56 atoms): 14 s on 4 vCPUs (AMD EPYC).", "The learned potential PET-OMat, screening and relaxations of candidate slabs, 5 runs: from 7 s (at most 96 atoms) to 12 min (at most 200 atoms, 12 faces) on 16 vCPUs (AMD EPYC), summing to 17 min.", "r²SCAN relaxation in a fixed cell, 7 runs (spin-polarised, cell with vacuum): from 26 s (56 atoms, 8 k-points, 5 steps) to 7.0 min (112 atoms, 18 k-points, 5 steps) on 16 vCPUs (AMD EPYC), summing to 17 min.", "r²SCAN single point, 12 runs (spin-polarised): from 16 s (56 atoms, 6 k-points, cell with vacuum) to 7.3 min (112 atoms, 40 k-points, cell with vacuum) on 16 vCPUs, summing to 28 min.", "r²SCAN single point with band energies, 5 runs (spin-polarised): from 20 s (56 atoms, 12 k-points, bands at 1 k-point) to 10 min (112 atoms, 40 k-points, bands at 14 k-points, cell with vacuum) on 16 vCPUs (AMD EPYC), summing to 23 min.", "HSE06 single point with band energies (56 atoms, 4 k-points, bands at 2 k-points, spin-polarised): 74 s on 32 vCPUs (AMD EPYC).", "HSE06 single point, 3 runs (spin-polarised, cell with vacuum): from 7.9 min (56 atoms, 6 k-points) to 17 min (112 atoms, 3 k-points) on 16 vCPUs (AMD EPYC), summing to 33 min.", "Together these used 32 vCPU-hours.", "These runs were for 3 cuts of its faces together."]}}